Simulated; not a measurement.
{"film": "amorphous In–Ga–Zn oxide (In:Ga:Zn = 2:1:1)", "defect": "one H in an oxygen vacancy", "method": "Plane-wave PAW DFT in VASP 6.6.1, with the potentials In_d, Ga_d_GW, Zn, O and H, at 450 eV, in a periodic amorphous cell of about 72 metal atoms, made self-consistent at the one k-point (¼, ¼, ¼). Each run begins with a rough one in PBEsol, which in a charged cell gives a BRMIX warning, as it starts from neutral atoms. Every run is a single point at a structure that r²SCAN relaxed in our DFT code, in a cell that a learned potential had quenched. A defect's structure is a minimum from a search about one site. It needn't be the lowest there, nor its charge the stable one. The cell has one defect for about 100 O, and a uniform background cancels any charge. Its O are matched to the perfect film's by the least movement, which also names any vacant site, and a distance from the defect is from the nearest of that site and its H. r²SCAN and LAK are meta-GGAs, and HSE06 is a screened hybrid. A shift is a core electron's binding energy, as XPS sees it, less its element's mean in the perfect cell. An initial-state shift has no hole, and is that of the depth of r²SCAN's 1s level, for the metals too. A shift with the hole comes from the cost in total energy of taking an electron from one atom's O 1s, In 3d, Ga 2p or Zn 2p shell and out of the cell, while the valence electrons relax, without spin, and the atoms and the other core electrons are held. That cost less the 1s level's depth is set against its mean over eight O, or two atoms of that metal, drawn at random from the perfect cell, and the difference is added to the initial-state shift. A defect's cell is aligned with the perfect one on the levels of the half of the atoms that lie furthest from the defect. The atoms described are any hydroxyl's O, the nearest metal to any H on metal and, where electrons are trapped, the nearby metal or pair of metals whose spheres gain most s electrons in r²SCAN. Beside an H, those must also match the metals that hold the electrons in our DFT code. If that leaves no O or no metal, the most changed one is added, which is that within 4 Å whose 1s level the defect moves most, up or down. In, Ga and Zn count as bonded to O within 2.65, 2.35 and 2.5 Å, and to H within 2.45, 2.2 and 2.25, and H to O within 1.3.", "film's_making": "The film is modelled by 8 cubic, periodic and stoichiometric cells of 171 atoms, with no surface and no hydrogen of their own. A learned potential cooled each from a melt, at 10 K/ps from 1,900 to 700 K, at no pressure. r²SCAN relaxed the cells to zero pressure, though a cube keeps a shear stress of about 1 GPa, and aged them: it put a vacancy (neutral, and +2) or a proton at each O, or a hydride beside each metal atom, relaxed, undid that and relaxed again, and kept any form that was over 0.04 eV lower with no O–O or metal–metal bond. A wider search can still find lower ones. A sputtered or ALD film isn't made so, and its structure may differ.", "known_errors": "An initial-state shift can have the wrong sign beside a defect: in our first 450 or so defects, r²SCAN's hole added 0.4 to 1.0 eV at a hydroxyl, and took 0.3 to 1.0 eV from a metal with trapped electrons, 0.2 ± 0.1 from a hydride's metal and 0.1 ± 0.2 from an O beside a vacancy. Beside a charged defect that was alone, with no free carriers, the shifts would be roughly 0.2 eV higher for each positive charge and lower for each negative one, which can be 100% of them, and that isn't added. The few drawn atoms leave the zero of the shifts with a hole unsure by about 0.04 eV, or 8% of a shift of 0.5 eV. In five defects' cells, a cutoff of 600 eV or four k-points moved r²SCAN's shifts by at most 0.01 eV, or 2% of their mean size. Between gases, such shifts were within about 5% of those of PySCF with all electrons, though each metal had only two or three gases. No larger cell was tried, and no second code has repeated a film.", "lab_check": "Against hydroxyls' measured O 1s shifts in eight crystalline hydroxides and oxyhydroxides, r²SCAN's were 14% (0.16 eV) off on average, mostly too small, which passes our bar of 25%. LAK's and HSE06's were 12% off. In amorphous InGaZnO₄, ZnGa₂O₄ and ZnAl₂O₄, seven separations of O 1s from a metal's line, less the same in that metal's own oxide, were 92% (0.23 eV) off in r²SCAN, which misses that bar, though the sources themselves scatter by 0.1 to 0.3 eV. The shifts of metal–metal bonds in GaSe and InSe had the right sign and were 33% too small, but are too few for a test. No shift at a vacancy or a hydride was checked.", "series": "XPS shifts: single H atoms in oxygen vacancies in amorphous In–Ga–Zn oxide (In:Ga:Zn = 2:1:1)", "cell": {"name": "cell 8, site 126, from a later search", "atoms_with_no_defect": "In36 Ga18 Zn18 O99", "side_Å": 12.94, "film's_density_g/cm³": 6.1}, "charge": "−1", "hydrogen_is": "H on metal", "metals_about_the_vacant_site_in_the_perfect_film": "InGa2", "atoms_within_4_Å_of_the_defect_or_described_below,_by_their_numbers_in_this_cell,_xyz_in_Å": "the vacant site: 1.47 1.48 0.73; H 170: 0.00 0.00 0.00; Ga 39: 1.82 1.52 1.67; Ga 42: 2.20 2.51 -0.49; In 15: 0.12 -1.66 -0.85; In 35: -1.18 0.98 1.19; O 152: 0.34 0.90 2.61; O 112: 2.73 -0.15 1.80; O 117: -0.21 -0.30 -2.60; O 134: 2.05 3.05 2.79; O 79: -2.03 1.77 -0.51; O 73: 1.07 2.24 -1.93; O 88: 0.29 -2.55 1.14; O 156: -2.27 -0.73 1.54; O 148: 3.61 1.32 -1.23; O 118: 2.31 -1.26 -1.28; In 7: 3.75 -0.31 0.06; Zn 63: -1.67 0.94 -2.31; O 139: 0.21 4.27 0.23; Zn 59: 1.66 -1.67 2.02; O 82: 2.96 4.16 -0.12; O 135: -1.88 -2.55 -1.02; Zn 58: -1.17 -2.10 2.37; Zn 60: 0.00 2.52 3.66; In 22: 2.17 0.34 -2.71; In 0: 1.88 4.96 1.64; Zn 69: -0.94 3.46 -1.30; O 83: -1.73 2.80 2.48; Zn 67: 3.67 2.75 3.77; O 106: 0.54 -3.73 -1.32", "about_this_form": ["Its H is bonded as at charge +1, and metals nearby trap the two further electrons. Except in Ga-rich films with no In, such forms nearly always lie over their site's form at +1 in HSE06, even with the Fermi level at the conduction edge."], "atoms": [{"line": "O 1s of atom 88", "is": "the most changed O within 4 Å", "neighbours_(and_how_many_O_each_metal_has)": "Zn at 1.85 Å (4 O), Zn at 1.97 Å (4 O), In at 2.19 Å (5 O), Zn at 2.28 Å (5 O)", "from_the_defect_Å": 2.81, "in_the_perfect_film": "Zn at 1.91 Å (4 O), Zn at 2.03 Å (4 O), In at 2.12 Å (5 O), In at 2.33 Å (6 O)", "moved_from_there_Å": 1.41, "initial-state_shift_in_r²SCAN_eV": -0.13, "of_which_the_change_from_the_perfect_film_eV": -0.8, "shift_with_the_hole_eV": {"r²SCAN": -0.22, "LAK": -0.27, "HSE06": -0.26}}, {"line": "In 3d of atom 15", "is": "the nearest metal to an H on metal", "neighbours": "O at 2.17, 2.19, 2.20, 2.24 and 2.26 Å; H at 1.87 Å; nearest metal Ga at 3.15 Å", "from_the_defect_Å": 1.87, "in_the_perfect_film": "O at 2.12, 2.12, 2.12, 2.18 and 2.20 Å; nearest metal Ga at 3.14 Å", "moved_from_there_Å": 0.15, "initial-state_shift_in_r²SCAN_eV": 0.1, "of_which_the_change_from_the_perfect_film_eV": -0.34, "shift_with_the_hole_eV": {"r²SCAN": -0.11, "LAK": -0.09, "HSE06": -0.1}}, {"line": "Ga 2p of atom 39", "is": "a metal with a share of the trapped electrons", "neighbours": "O at 1.86, 1.91 and 1.91 Å; nearest metal Ga at 2.41 Å", "from_the_defect_Å": 1.0, "in_the_perfect_film": "O at 1.85, 1.88, 1.95, 1.98 and 1.98 Å; nearest metal Zn at 2.88 Å", "moved_from_there_Å": 0.98, "s_electrons_gained_in_r²SCAN": 0.15, "initial-state_shift_in_r²SCAN_eV": -0.06, "of_which_the_change_from_the_perfect_film_eV": 0.23, "shift_with_the_hole_eV": {"r²SCAN": -0.51, "LAK": -0.53, "HSE06": -0.55}}, {"line": "Ga 2p of atom 42", "is": "a metal with a share of the trapped electrons", "neighbours": "O at 1.85, 1.85 and 1.99 Å; nearest metal Ga at 2.41 Å", "from_the_defect_Å": 1.76, "in_the_perfect_film": "O at 1.81, 1.82, 1.83 and 1.95 Å; nearest metal In at 3.08 Å", "moved_from_there_Å": 0.1, "s_electrons_gained_in_r²SCAN": 0.08, "initial-state_shift_in_r²SCAN_eV": -0.12, "of_which_the_change_from_the_perfect_film_eV": 0.09, "shift_with_the_hole_eV": {"r²SCAN": -0.55, "LAK": -0.57, "HSE06": -0.59}}], "other_atoms_within_4_Å": {"columns": "the atom (and its neighbours), its distance from the defect in Å, its initial-state shift in r²SCAN, and the change in that from the perfect film, in eV", "rows": ["In 35 (4 O and 1 H, was 6 O) 1.94 0.22 0.13", "O 152 (InGaZn) 2.27 -0.01 0.44", "O 112 (InGaZn, was InGa2Zn) 2.32 0.23 0.08", "O 117 (In2GaZn) 2.62 0.11 -0.28", "O 134 (InGaZn2, was InGaZn) 2.65 0.05 0.11", "O 79 (InGaZn2) 2.74 0.27 0.09", "O 73 (In2GaZn) 2.80 -0.18 -0.01", "O 156 (InZn2, was In2Zn2) 2.84 -0.22 -0.15", "O 148 (In2GaZn) 2.91 0.33 -0.17", "O 118 (In4) 2.92 0.03 -0.23", "In 7 (5 O) 2.97 0.36 -0.03", "Zn 63 (4 O) 3.00 -0.17 0.12", "O 139 (In3Zn) 3.10 -0.30 0.03", "Zn 59 (4 O) 3.10 0.04 -0.28", "O 82 (InGa2) 3.18 -0.29 -0.25", "O 135 (In2GaZn) 3.33 0.18 -0.21", "Zn 58 (4 O) 3.37 -0.14 -0.44", "Zn 60 (5 O, was 4 O) 3.43 -0.06 0.20", "In 22 (7 O) 3.49 0.12 -0.02", "In 0 (6 O) 3.62 -0.03 -0.04", "Zn 69 (6 O) 3.72 -0.23 0.15", "O 83 (In3Zn) 3.87 0.31 0.32", "Zn 67 (4 O) 3.96 0.25 -0.24", "O 106 (In2GaZn) 4.00 0.02 -0.48"]}, "initial-state_shifts_in_r²SCAN_of_the_cell's_98_O": {"mean_change_from_the_perfect_film_of_the_15_within_4_Å_eV": -0.1, "greatest_eV": {"here": 1.11, "at_the_same_sites_in_the_perfect_film": 1.08}, "number_over_+0.8_eV": {"here": 2, "at_the_same_sites_in_the_perfect_film": 3}}, "rough_addition_to_the_shifts_beside_the_defect_if_it_were_alone,_with_no_background_or_free_carriers,_as_a_point_charge_in_the_film's_calculated_static_permittivity_eV": -0.19, "mean_seconds_for_one_hole_on_16_vCPUs,_with_the_last_two_starting_from_r²SCAN's_orbitals": {"the start in PBEsol": 270, "r²SCAN": 445, "LAK": 553, "HSE06": 2888}, "run_times": ["r²SCAN ground state, with core levels and field gradients, in VASP, 2 runs (171 atoms): 733 to 1,074 s each on 16 vCPUs (AMD EPYC, Intel Xeon).", "single points with a core hole in r²SCAN, then LAK, then HSE06, in VASP, 4 runs (171 atoms): 4,061 to 4,294 s each on 16 vCPUs (AMD EPYC).", "LAK ground state, with core levels and field gradients, in VASP (171 atoms): 767 s on 16 vCPUs (AMD EPYC).", "HSE06 ground state, with core levels and field gradients, in VASP (171 atoms): 2,877 s on 16 vCPUs (Intel Xeon)."]}